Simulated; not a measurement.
{"formula": "CaMgSiO4", "space_group": "Pnma", "property": "relaxed structure and ground state", "method": {"name": "revPBE+D3", "program": "dft", "in_general": "The crystal is relaxed with density functional theory in a plane-wave PAW code, using revPBE+D3, with spin. That is revPBE, a GGA functional, with the D3(BJ) correction for dispersion forces. DFT starts from a learned potential's guess (PET-MAD or PET-OMat) where that lies near the starting structure, and from the starting structure too where the guess goes far. A few collinear magnetic orders are tried wherever a moment survives, and the relaxation keeps the starting symmetry unless such an order lowers it. All this is at 0 K, for perfectly ordered crystals, without zero-point energy, spin–orbit coupling or a Hubbard U."}, "structure": {"cell": {"a": 11.074, "b": 6.378, "c": 4.83}, "sites": [["Ca", "4c", 0.2237, 0.25, 0.4761], ["Mg", "4a", 0, 0, 0], ["Si", "4c", 0.4194, 0.25, 0.9111], ["O", "4c", 0.0533, 0.25, 0.7481], ["O", "4c", 0.423, 0.25, 0.2481], ["O", "8d", 0.1478, 0.5437, 0.2718]], "relaxed_in": "revPBE+D3", "starting_structure": "a measured one from the Crystallography Open Database", "before_relaxation": {"space_group": "Pnma", "cell": {"a": 11.11, "b": 6.389, "c": 4.828}, "sites": [["Ca", "4c", 0.2232, 0.25, 0.4775], ["Mg", "4a", 0, 0, 0], ["Si", "4c", 0.4184, 0.25, 0.911], ["O", "4c", 0.051, 0.25, 0.746], ["O", "4c", 0.4223, 0.25, 0.2457], ["O", "8d", 0.1475, 0.5457, 0.2733]]}}, "values": {"volume_Å3_per_atom": 12.19, "density_g_per_cm3": 3.05, "formation_energy_eV_per_atom": -2.978, "band_gap_eV": 4.96, "least_direct_gap_eV": 4.96, "magnetic_order": "none"}, "measured": ["Measured at an unlisted temperature: a = 11.110 Å, b = 6.389 Å and c = 4.828 Å (Pilati et al., Acta Crystallographica B, 1995; COD 2101344). The relaxed volume is 0.5% smaller. In the measured cell, the relaxed fractional coordinates put every atom within 0.03 Å of its measured place."], "notes_on_the_results": {"notes": ["Relaxed CaMgSiO₄: space group Pnma, 28 atoms in the primitive cell, 12.19 Å³ per atom, 3.05 g/cm³", "Neighbours: Ca has 6 O at 2.28 to 2.47 Å [CaO₆ octahedron, angles 66 to 111°]. Mg has 6 O (2 at 2.09, 2 at 2.12 and 2 at 2.18 Å) [MgO₆ octahedron, angles 76 to 104°]. Si has 4 O (1 at 1.63, 2 at 1.65 and 1 at 1.67 Å) [SiO₄ tetrahedron, angles 102 to 116°]. O1 has 1 Si at 1.67 Å, 2 Mg at 2.09 Å and 1 Ca at 2.30 Å. O2 has 1 Si at 1.63 Å, 2 Mg at 2.18 Å and 1 Ca at 2.47 Å. O3 has 1 Si at 1.65 Å, 1 Mg at 2.12 Å and 2 Ca at 2.28 and 2.41 Å. The shortest Mg–Si distance is 2.70 Å, Ca–Si 3.02 Å, Mg–Mg 3.19 Å, Ca–Mg 3.45 Å and Si–Si 3.75 Å.", "Formation energy: −2.978 eV per atom, from fcc Ca (space group Fm-3m), hcp Mg (space group P6_3/mmc), Si (space group Fd-3m) and O₂ molecules.", "Magnetism: no moments survive from a start with parallel spins.", "Band gap (revPBE+D3): 4.96 eV, direct, at Γ."]}, "run_times": {"this_calculation": ["revPBE+D3 single point, 2 runs (28 atoms): 31 s (24 k-points, spin-polarised) and 40 s (120 k-points) on 4 vCPUs (Intel Xeon).", "revPBE+D3 relaxation (28 atoms, 24 k-points, 5 steps): 30 s on 4 vCPUs (Intel Xeon).", "revPBE+D3 single point with band energies (28 atoms, 24 k-points, bands at 66 k-points): 12 s on 16 vCPUs (AMD EPYC).", "revPBE+D3 single point with band energies (28 atoms, 24 k-points, bands at 4 k-points): 17 s on 4 vCPUs (Intel Xeon).", "s-dftd3, D3 dispersion energies at several volumes (28 atoms): 1 s on 4 vCPUs (Intel Xeon).", "Together these used 11 vCPU-minutes."]}}